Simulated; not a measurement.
{"formula": "ScNiAl4", "space_group": "Cmcm", "property": "orbital make-up of the electronic states", "method": {"name": "r²SCAN, with Löwdin's projections of the states", "program": "our DFT code", "known_error": "In our tests on 61 crystals, our DFT code and VASP agreed within 0.05 eV on a centre and 1 point on a share nine times in ten, but another choice of orbitals often changes a share by 10 to 60% of itself, and typically moves a centre by 0.1 eV, or by 0.3 for an early metal's d and 0.7 for a metal's p."}, "notes": ["Our DFT code projects the states on free atoms' orbitals, made orthogonal by Löwdin's method, and our own script averages over energy, so counts and shares are approximate.", "A shell's centre is the mean energy of the middle 80% of its filled states, over all its element's atoms, and its marks are the means around their 10% and 90% points. Its count includes its share of the bonds, so a formally empty shell has one too.", "Energies are from the Fermi level, and states are counted down to −12 eV, or −17 for Sc 3d and Al 3p. A shell may have gaps between its marks, so its centre is a mean and needn't be a level. Weight in a distant band can pull a mark far out, and the centre too.", "Densities of states are of both spins, and are converged to about 5%, except beside narrow peaks and in dips. Those at the Fermi level are averaged over about 0.1 eV, so beside a steep edge they take in its tail.", "The rest of the states lies in shells that aren't named, such as most elements' outer s, or in no orbital, as between the atoms. Most metals' empty p shells aren't projected on, so their neighbours' counts and shares take in part of that weight.", "The d shell of Sc is wide enough to take in part of the neighbours' states, so its weight in the filled states and at the Fermi level can be too high."], "values": {"filled_shells": {"Sc 3d": {"electrons_per_atom": 1.9, "centre_eV": -2.05, "lower_mark_eV": -5.3, "upper_mark_eV": -0.3}, "Ni 3d": {"electrons_per_atom": 8.9, "centre_eV": -2.68, "lower_mark_eV": -3.9, "upper_mark_eV": -1.5}, "Al 3p": {"electrons_per_atom": 2.3, "centre_eV": -3.73, "lower_mark_eV": -7.8, "upper_mark_eV": -0.9}}, "states_at_the_fermi_level_per_eV_per_atom": 0.32, "mean_states_per_eV_per_atom_in_ranges_from_the_fermi_level": {"−1.5 to 0 eV": 0.43, "−0.3 to 0 eV": 0.33, "0 to 0.3 eV": 0.28, "0 to 1.5 eV": 0.43}, "shares_at_the_fermi_level_percent": {"Al 3p": 40, "Sc 3d": 33, "Ni 3d": 12, "the rest": 14}, "states_at_the_fermi_level_per_eV_per_atom_of_its_element": {"Sc 3d": 0.65, "Ni 3d": 0.24, "Al 3p": 0.19}}, "structure": {"cell": {"a": 3.955, "b": 14.855, "c": 6.54}, "sites": [["Sc", "4c", 0, 0.378, 0.25], ["Ni", "4c", 0, 0.728, 0.25], ["Al", "4a", 0, 0, 0], ["Al", "4c", 0, 0.5728, 0.25], ["Al", "8f", 0, 0.1862, 0.0514]], "relaxed_in": "r²SCAN", "starting_structure": "a calculated one from the Alexandria database"}, "ground_state": {"method": "r²SCAN", "program": "our DFT code", "energy_above_hull_meV_per_atom": 32, "magnetic_order": "none"}, "notes_on_the_results": {"notes": ["Within 1.5 eV of the Fermi level the density of states, per eV and atom and averaged over about 0.1 eV, is highest (0.73) at +0.95 eV. Within 1.5 eV of the Fermi level it is lowest (0.25) at +0.30 eV."]}, "run_times": {"this_property": ["Our DFT code, r²SCAN single point with density of states (12 atoms, 486 k-points, 2,890-point k-mesh for the density of states): 32 s on 16 vCPUs (AMD EPYC)."]}}